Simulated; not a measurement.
{"formula": "CaHgPb", "space_group": "P6_3/mmc", "property": "surface energy and work function", "of": {"face": "(0 0 0 1)", "terminations": ["Ca, with HgPb at 2.00 Å beneath it as cut", "HgPb, with Ca at 2.00 Å beneath it as cut"]}, "method": {"name": "r²SCAN on a slab", "program": "dft", "known_error": "In our r²SCAN tests, work functions were 0.2 eV too low on average and up to 0.7 (37 faces of 16 crystals), and five elements' mean surface energies within 21% of measurement; compounds' are untested."}, "notes": ["The surface stress is rough: in our test on one face of a metal, it went from 0.8 to 1.9 N/m with the mesh and the thickness.", "The cut breaks 14.0 Ca–Hg (3.50 Å), 14.0 Ca–Pb (3.50 Å) and 4.7 Ca–Ca (3.99 Å) bonds per nm², for the two new faces together.", "The slab's two sides differ, so its energy and stress are their means, and any pair of numbers is in the order of the terminations.", "The slab is bare and stoichiometric. A learned potential (PET-OMat) chose its cut and starting positions, from which r²SCAN relaxed it, with its middle held. A reconstruction may have been missed, and no other thickness was tried.", "The values leave out spin–orbit coupling.", "The remaining notes are on the crystal's structure and ground state.", "A real form can lie above another if it is made at high pressure or temperature. DFT can also misrank two forms, as r²SCAN puts rutile above anatase, and hcp Co above bcc."], "caution": "Some of these results are doubtful; see the notes after them.", "values": {"mean_surface_energy_J_per_m2": 0.51, "work_function_eV": [2.34, 4.37], "mean_tensile_surface_stress_averaged_over_directions_N_per_m": -0.3, "outer_atoms_move_out_from_slab_middle_A": [{"Ca": -0.31}, {"Hg": -0.59, "Pb": -0.02}]}, "structure": {"cell": {"a": 4.974, "c": 7.978}, "sites": [["Ca", "2a", 0, 0, 0], ["Hg", "2c", "1/3", "2/3", 0.25], ["Pb", "2d", "1/3", "2/3", 0.75]], "relaxed_in": "r²SCAN", "starting_structure": "a calculated one from the Materials Project", "slab": {"atoms": 12, "thickness_A": 16.0, "surface_cell": {"a": 4.97, "b": 4.97, "gamma": 120.0}}}, "ground_state": {"method": "r²SCAN", "program": "dft", "energy_above_hull_meV_per_atom": 96, "magnetic_order": "none"}, "notes_on_the_results": {"notes": ["Relaxed in a learned potential, the crystal itself gains a little by distorting, which may have lowered this surface energy by up to 0.04 J/m².", "Another cut of this face, which the learned potential puts about as low or lower, wasn't calculated to the end or failed a check.", "The remaining notes are on the crystal's structure and ground state.", "The crystal lies 96 meV per atom above another structure of this formula, one built by analogy with a form of CaHgSn, in space group P6_3mc."]}, "run_times": {"this_property": ["The learned potential PET-OMat, first guess at the structure, which DFT may not use (6 atoms): 7 s on 4 vCPUs (Intel Xeon).", "The learned potential PET-OMat, screening and relaxations of candidate slabs, 4 runs (at most 112 atoms): from 46 s (1 face) to 5.2 min (13 faces) on 16 vCPUs, summing to 8.9 min.", "r²SCAN relaxation in a fixed cell, 5 runs (cell with vacuum): from 18 s (12 atoms, 64 k-points, 5 steps) to 86 s (48 atoms, 15 k-points, 7 steps) on 16 vCPUs (AMD EPYC), summing to 4.8 min.", "r²SCAN single point, 5 runs: from 18 s (12 atoms, 693 k-points) to 76 s (24 atoms, 77 k-points, cell with vacuum) on 16 vCPUs, summing to 4.0 min.", "r²SCAN single point, 4 runs: from 14 s (6 atoms, 1,089 k-points) to 50 s (6 atoms, 1,470 k-points) on 4 vCPUs (AMD EPYC), summing to 2.4 min.", "Together these used 4.9 vCPU-hours.", "These runs were for 5 cuts of its faces together."]}}